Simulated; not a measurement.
{"formula": "La2ZnMoO6", "space_group": "P-1", "property": "relaxed structure and formation energy", "method": {"name": "r²SCAN+U (U = 2.7 eV on Mo)", "program": "our DFT code", "known_error": "On oxides and halides with a U in our tests, it missed measured formation enthalpies by 0.03 eV per atom and volumes by 1% on average. Its competing phases and elements may have used any of our builds. Put on one zero, their energies agreed within 0.13 meV per atom in nine of ten, but about one magnetic run in fifty ended in another state."}, "notes": ["The hull is built from a list of measured and predicted phases of these elements, in the same method. Most of those were relaxed by a learned potential and then loosely by DFT, which in a few left the potential's cell as it was.", "The energies of the metals with a U, and of O₂, F₂ and Cl₂, each have a shift that is fitted to measured formation enthalpies.", "A label such as O1 counts that element's sites, in the structure's order.", "The formation energy is relative to double hcp La, hcp Zn, Mo's fitted energy and O₂'s fitted energy.", "In r²SCAN+U, our DFT code puts Mo₂O₃, of which our lists have no measured sample, 0.2 eV per Mo below a mixture of Mo and MoO₂, with the metal at its fitted energy. VASP, whose U acts on other orbitals, puts it 0.1 eV above. So the energy of a reaction in which trivalent Mo changes its valence is unsure by a few tenths of an eV per Mo, which can bear on the energy above the hull. The U also works against Mo–Mo bonds, and removes the pairs of MoO₂'s measured structure.", "Its gap is called direct or indirect in the zone of the magnetic cell, which is twice as large as the crystal's primitive cell and folds its bands.", "The gap in r²SCAN+U may be too narrow, but a U on Mo or W can also open a gap in a crystal that is really a metal.", "r²SCAN+U can choose the wrong magnetic order, or give one to a crystal that really has none."], "caution": "Some of these results are doubtful; see the notes after them.", "structure": {"cell": {"a": 5.607, "b": 5.625, "c": 5.632, "alpha": 61.05, "beta": 61.48, "gamma": 60.42}, "sites": [["La", "2i", 0.2479, 0.2626, 0.2338], ["Zn", "1a", 0, 0, 0], ["Mo", "1h", 0.5, 0.5, 0.5], ["O", "2i", 0.1852, 0.3127, 0.8015], ["O", "2i", 0.2531, 0.8403, 0.6439], ["O", "2i", 0.3212, 0.6967, 0.1882]], "relaxed_in": "r²SCAN+U (U = 2.7 eV on Mo)", "before_relaxation": {"source": "a calculated one from the Alexandria database", "space_group": "P-1", "cell": {"a": 5.676, "b": 5.7, "c": 5.738, "alpha": 60.38, "beta": 61.27, "gamma": 60.63}, "sites": [["La", "2i", 0.2465, 0.267, 0.2289], ["Zn", "1a", 0, 0, 0], ["Mo", "1h", 0.5, 0.5, 0.5], ["O", "2i", 0.1816, 0.3145, 0.8115], ["O", "2i", 0.2531, 0.8469, 0.633], ["O", "2i", 0.3232, 0.687, 0.1864]]}}, "values": {"formation_energy_eV_per_atom": -2.88, "energy_above_hull_meV_per_atom": 27, "band_gap_eV": 1.63, "gap_is_direct": false, "least_direct_gap_eV": 1.71, "density_g_per_cm3": 6.92, "volume_Å3_per_atom": 12.84, "magnetic_order": "antiferromagnetic", "kind_of_order_is_decided_in_this_method": true, "net_moment_μB_per_formula_unit": 0.0, "dimensions_of_bonding": 3, "is_polar": false, "nearest_neighbours_Å": {"Mo–O": 2.0, "Zn–O": 2.05, "La–O": 2.38}, "neighbours": {"La": "12 O at 2.38 to 3.34 Å", "Zn": "6 O (2 at 2.05, 2 at 2.08 and 2 at 2.15 Å) [ZnO₆ octahedron, angles 87 to 93°]", "Mo": "6 O (2 at 2.00, 2 at 2.01 and 2 at 2.09 Å) [MoO₆ octahedron, angles 85 to 95°]", "O1": "1 Zn at 2.05 Å, 1 Mo at 2.09 Å (Zn–O–Mo 154°) and 4 La (2 at 2.43 to 2.49 and 2 at 3.18 to 3.24 Å)", "O2": "1 Mo at 2.01 Å, 1 Zn at 2.15 Å and 3 La (1 at 2.38, 1 at 2.84 and 1 at 2.91 Å)", "O3": "1 Mo at 2.00 Å, 1 Zn at 2.08 Å (Mo–O–Zn 153°) and 3 La (1 at 2.46, 1 at 2.55 and 1 at 3.13 Å)"}, "shortest_distances_of_other_pairs_Å": {"La–Zn": 3.39, "La–Mo": 3.44, "La–La": 3.83, "Zn–Mo": 3.97}, "lowest_mixture_of_other_formulas": [{"formula": "La5Mo2O12", "space_group": "C2", "share_of_atoms": 0.633, "formation_energy_eV_per_atom": -3.273, "structure_is_by_analogy": true}, {"formula": "ZnO", "space_group": "P6_3mc", "share_of_atoms": 0.2, "formation_energy_eV_per_atom": -1.71, "structure_is_from": "the Materials Project"}, {"formula": "LaMoO3", "space_group": "Pnma", "share_of_atoms": 0.167, "formation_energy_eV_per_atom": -2.956, "structure_is_by_analogy": true}], "energy_above_that_mixture_meV_per_atom": 27}, "notes_on_the_results": {"notes": ["DFT reaches this structure both by itself and after a learned potential has taken the relaxation's first steps. No distortion of lower symmetry was looked for, except any that an order of spins or orbitals brings, so the crystal may be unstable against one.", "Through its 12 O, La shares faces with 6 La, 4 Zn and 4 Mo, and corners with 12 La. Through its 6 O, Zn shares faces with 8 La, and corners with 6 Mo. Through its 6 O, Mo shares faces with 8 La, and corners with 6 Zn.", "No other structure of this formula was found to lie lower.", "Occupations of the d shells' natural orbitals, out of 1 for each spin, with U = 2.7 eV on Mo: Mo, majority 0.97 × 2, 0.38, 0.34, 0.28 and minority 0.34, 0.32, 0.22, 0.17 × 2.", "The electrons with a U may settle in several states, and this is the lowest that a search found in this cell."]}, "run_times": {"relaxation_and_ground_state": ["The learned potential PET-MAD, first guess at the structure, which DFT may not use (10 atoms): 15 s on 4 vCPUs (AMD EPYC).", "Our DFT code, r²SCAN+U single point, 8 runs: from 9 s (10 atoms, 4×4×4 k-mesh, light settings) to 23 s (10 atoms, 80 k-points, spin-polarised) on 4 vCPUs (AMD EPYC), summing to 2.4 min.", "Our DFT code, r²SCAN+U single point, 8 runs (20 atoms, spin-polarised): from 9 s (32 k-points, light settings) to 37 s (180 k-points) on 16 vCPUs (AMD EPYC), summing to 1.8 min.", "Our DFT code, r²SCAN+U search for the lowest filling of the orbitals, 3 runs (spin-polarised, light settings): from 19 s (20 atoms, 12 k-points) to 1.9 min (10 atoms, 3×3×3 k-mesh) on 4 vCPUs (AMD EPYC), summing to 3.1 min.", "Our DFT code, r²SCAN+U relaxation, 4 runs (10 atoms, spin-polarised): from 12 s (48 k-points, 6 steps) to 27 s (80 k-points, 11 steps) on 16 vCPUs (AMD EPYC), summing to 90 s.", "Our DFT code, r²SCAN+U single point with band energies, 3 runs (20 atoms, 180 k-points, spin-polarised): from 24 s (bands at 45 k-points) to 54 s (bands at 146 k-points) on 16 vCPUs (AMD EPYC), summing to 1.8 min.", "Together these used 1.7 vCPU-hours."]}}